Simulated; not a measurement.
{"step": "NbF5* + H* → NbF4* + HF*", "covered_by": "H*, 15 in the cell, or 9.8 a nm²", "face": "NbSi₂(10-12)", "about": "Part of a network of reactions for the thermal atomic layer deposition of NbSi2 on itself. The slab was cut from the crystal at rev-vdW-DF2's lattice (a = 4.810, c = 6.607 Å), and is 7.6 Å thick, with its lowest 52% of atoms held and Si outermost. In rev-vdW-DF2 it had the lowest surface energy, by only 1 to 3%, of 24 endings of 6 low-index faces that aren't polar, each in its smallest cell, at chemical potentials midway between those of the film's equilibria with its two neighbouring solids. In rev-vdW-DF2's tests of this slab with Cl, CO and an adatom, a finer k-mesh than the energies' moved an energy of adsorption by up to 0.006 eV (0.5%), a wider cell (where the site was the same) by 0.01 eV (1.0%), and more held layers by 0.03 eV (2.5%), where the percentages are of those energies' mean size.", "method": "Plane-wave PAW DFT in our DFT code. rev-vdW-DF2 made the structures and vibrations, from starts that learned potentials proposed, and r²SCAN+rVV10, optB88-vdW and RPBE are single points on those structures. optB88-vdW is close kin to rev-vdW-DF2, so their agreement shows little. RPBE has no dispersion, so it binds large fragments too weakly, to the slab and to each other. A star marks what is adsorbed. Energies are electronic, with no zero-point energy unless they say so. PET-MAD ran with D3 dispersion. The slab is Nb27Si60, with its lowest 45 atoms held, in a cell of 1.53 nm² by 25 Å, with a dipole correction. Its k-mesh is 2×2 shifted for structures and 3×3 shifted for energies, which are extrapolated from a Gaussian smearing of 0.2 eV. Each energy had a search for lower electronic states. rev-vdW-DF2's also tested for a magnet, and the other methods have spin only where it found one. In a bond or a structure the slab's atoms are marked (s) and the layer's (l), and z is from the slab's highest atom under the layer alone. Atoms count as bonded within 1.22 times the sum of their covalent radii plus 0.1 Å, and hollows of different stacking aren't told apart. Wavenumbers are with the slab held still, so by the reduced mass the stretch of a bond to one of its atoms is too low, by up to about half where that atom is much the lighter. The layer is held still too, so the stretch of a heavy atom's bond to one of its light atoms can be several times too low. The layer's copies are spectators, and whatever the equation names is added to them. Every structure has that same count, which stay whole on the slab but are arranged anew, and its energy is taken against the layer alone, as its own search arranged it, which needn't be the lowest way. What is added can squeeze the spectators into the rest of a small cell, which can cost more than on a wide face at this coverage. Only a metal atom that is added, bare or in a complex, may bond to spectators, and not if one of its ligands is their like. Any other bond to one counts as another species, and so as another step. Whether such a layer would form, or last at a process's temperature, isn't tested here. Each reactant and product is at its lowest found, in a cell of its own with the whole layer. But NbF5* was sought by landing the free molecule, so a lower form may lie behind a barrier. A path may pass through such a form, and the values still count from the given one.", "the_layer_alone_in_rev-vdW-DF2": {"copies_by_their_bonds": {"H to 1 Nb and 1 Si": 12, "H to 1 Si": 3}}, "search": "The learned potential PET-MAD began 18 scans and 40 guesses with the bonds half made, tried tops in 112 further arrangements of the spectators, and refined the lowest. DFT tried 2 of its lowest paths, and a lower one may exist. Moves between sites, of the spectators too, are taken to be faster than the step.", "known_errors": ["Against 15 barriers of small molecules on Ru, Rh, Ir and NiAl, derived from measurements (three are those of functionals that match molecular beams, one of them RPBE), the mean absolute error was 0.41 eV (46% of the mean size) in rev-vdW-DF2, 0.50 (55%) in r²SCAN+rVV10, 0.35 (39%) in optB88-vdW and 0.16 (18%) in RPBE. On average rev-vdW-DF2 put the 7 from the gas 0.56 eV (77%) too low, the 5 splittings on the surface 0.29 eV (31%) too low and the 3 recombinations 0.28 eV (22%) too high. In rev-vdW-DF2, 29 differences between them of over 0.2 eV (0.87 on average) were 58% off, and 86% had the right sign. So rev-vdW-DF2 missed our pass mark (0.2 eV and 25%, with differences under 50% off and 85% right in sign). RPBE met it. Trends between faces are barely tested. No measured case had a halogen, a precursor or a large ligand, or was on Mo or a silicide.", "In all 26 whole reactions that were checked against tabulated enthalpies (of metal halides, carbonyls and RuO₄), all four methods put the way from the gaseous precursor to the film too far uphill, by a mean 1.6 to 1.9 eV a molecule (47% to 57% of the mean size). Their spread doesn't show this error, and how it's shared among the steps is unknown.", "That check is of clean faces. Among spectators only two values were checked, water's binding among O on Ru and CO's barrier to burning among O on Rh (with 0.44 of a layer, against the measured 0.5), and the mean absolute error was 0.18 eV (20% of the mean size) in rev-vdW-DF2, 0.33 (37%) in r²SCAN+rVV10, 0.18 (21%) in optB88-vdW and 0.27 (30%) in RPBE. These are too few for a pass.", "A lower arrangement may exist. A fragment that is no step's reactant has seldom had such a start.", "Of 161 random states and tops on covered faces, a search twice as long from another seed found one lower by over 0.1 eV for 29 (18%), by 1.12 eV at most, and only a higher one for 25. It found one for 1 of the 2 that had none.", "In 14 random cases with no spin in the narrower cells, VASP's r²SCAN+rVV10 gave the saddles' heights over their two ends within 0.008 eV of this program's on average (1.0% of their mean size), and 0.04 eV at worst."], "outcome": "The top is a saddle that was converged on DFT's forces, with a negative curvature along its mode. DFT relaxations from its two sides gave the structures before and after it. Those could stop at 0.05 eV/Å, so either may be a shelf and no true minimum. It's the highest point of a path of several stages, not all of which DFT followed.", "top_above_the_reactants_eV": {"covered": {"r²SCAN+rVV10": 2.07, "optB88-vdW": 1.87, "RPBE": 2.15}, "clean": {"rev-vdW-DF2": 1.79, "r²SCAN+rVV10": 1.98, "optB88-vdW": 1.87, "RPBE": 1.55}}, "rates": {"about": "By transition-state theory, at kT/h over the highest in free energy of the top and the two sides, with no tunnelling, diffusion or count of equivalent paths. Where two fragments meet, a constant is per site, and is to be multiplied by both coverages. The adsorbate's atoms vibrate harmonically on a rigid slab, with imaginary modes and those under 50 cm⁻¹ raised to that, which understates the entropy of what is loosely bound. They leave out the layer's own vibrations and the entropy of its arrangements. The products apart have no energy here, so no rise to them is counted.", "°C": [200, 300, 400], "forward": {"rev-vdW-DF2_zero_point_change_to_the_top_eV": -0.1, "rev-vdW-DF2_prefactor_over_the_top_at_300_°C_per_s": "8.4e+12", "log10_rate_constant_per_s": {"rev-vdW-DF2": [-6.5, -3.0, -0.6], "r²SCAN+rVV10": [-8.2, -4.4, -1.8], "optB88-vdW": [-6.1, -2.7, -0.3], "RPBE": [-9.0, -5.1, -2.3], "range": [2.9, 2.4, 2.0], "range_without_RPBE": [2.1, 1.7, 1.5]}}}, "in_rev-vdW-DF2": {"apart": {"NbF5*": "no bond to the slab; Nb to a spectator's H", "H*": "H to 1 Nb and 1 Si"}, "along_the_path": {"before": {"eV_against_the_top_on_the_structures_mesh": -1.26, "parting_Nb1–F2_Å": 1.9, "forming_F2–H7_Å": 2.67, "bonded": "Nb to 1 Si; H to 1 Nb and 1 Si"}, "top": {"eV_against_the_top_on_the_structures_mesh": 0.0, "parting_Nb1–F2_Å": 2.19, "forming_F2–H7_Å": 1.17, "bonded": "Nb to 1 Si"}, "after": {"eV_against_the_top_on_the_structures_mesh": -0.26, "parting_Nb1–F2_Å": 2.5, "forming_F2–H7_Å": 0.95, "bonded": "Nb to 1 Si"}}, "at_the_top": {"bonds_to_the_slab_Å": {"Nb1–Si(s)": [2.8]}, "own_bonds_Å": {"Nb1–F2": 2.19, "Nb1–F3": 1.89, "Nb1–F4": 1.87, "Nb1–F5": 1.9, "Nb1–F6": 1.86, "F2–H7": 1.17}, "bader_charge_e": -0.17, "bader_charges_e": {"Nb1": 2.69, "F2": -0.71, "F3": -0.64, "F4": -0.59, "F5": -0.65, "F6": -0.6, "H7": 0.33}, "work_function_eV": {"the_layer_alone": 4.55, "with_it": 5.03}, "wavenumbers_cm-1": "877i 23 44 49 71 95 108 128 145 181 186 209 243 323 359 596 640 647 683 739 848", "to_the_nearest_spectators_Å": ["H7–H(l) 1.92", "F3–H(l) 2.63", "F2–H(l) 2.98"], "structure_Å": "Nb1 0.00 0.00 2.65; F2 -1.99 -0.45 1.85; F3 -0.59 1.79 2.64; F4 -0.96 -0.60 4.15; F5 0.60 -1.74 2.20; F6 1.71 0.50 3.16; H7 -2.72 -0.27 0.95; Si(s) 0.35 0.35 -0.10; H(l) -3.32 -2.04 0.55; H(l) -2.30 2.06 0.66; H(l) -1.98 -3.41 1.55"}}, "notes": ["NbF5* is bound differently on the clean face (Nb to 2 Nb and 3 Si; F to 1 Si (×3); F to 1 Nb), so the two faces' values are of unlike states."], "doubts": ["Some of these results are doubtful; see the notes after them."], "notes_on_the_results": {"doubts": ["On PET-MAD 10 of 56 starts of NbF5* broke up, so it may split where it reaches the slab, as most of those starts put it in a ready hole in the layer. Its state is only the lowest that stayed whole.", "In NbF5* on the clean face one Nb–F bond is 2.40 Å, against another's 1.89, so that ligand has nearly left.", "The top, with the layer, moves an atom of the slab by about 0.83 Å, so it doesn't simply lie on the face as that was cut.", "Past the top the new bond has formed, but the products are still joined. DFT didn't follow the rest of the way, so the barrier may be too low.", "On the clean face, the new bond has already formed in the minimum before the top. DFT didn't follow the way there, so the barrier may be too low."]}, "run_times": ["a search for a fragment's layers with the learned potential PET-MAD (123 atoms): 2,771 s on 16 vCPUs (AMD EPYC).", "anneals by molecular dynamics, and relaxations with a learned potential, and not DFT (102 atoms): 114 s on one shared H100.", "relaxations with a learned potential, and not DFT (102 atoms): 1 s on one shared H100.", "rev-vdW-DF2 relaxation of a slab in our DFT code, 5 runs (102 atoms): 50 to 113 s each on 16 vCPUs (AMD EPYC, Intel Xeon).", "rev-vdW-DF2 single point on a slab in our DFT code, with a search for lower electronic states, 4 runs (102 to 109 atoms): 20 to 397 s each on 16 vCPUs (AMD EPYC, Intel Xeon).", "a search for a fragment's poses with the learned potential PET-MAD (93 atoms): 901 s on 16 vCPUs (AMD EPYC).", "a search for a step's saddles with the learned potential PET-MAD, 2 runs (94 to 109 atoms): 2,204 to 3,271 s each on 16 vCPUs (AMD EPYC, Intel Xeon).", "a search for a fragment's poses among spectators with the learned potential PET-MAD (108 atoms): 1,012 s on 16 vCPUs (Intel Xeon).", "rev-vdW-DF2 search for a saddle and its ends in our DFT code, with the learned potential PET-MAD choosing the steps (109 atoms): 1,945 s on 16 vCPUs (Intel Xeon).", "r²SCAN+rVV10 single point on a slab in our DFT code, with a search for lower electronic states, 2 runs (102 to 109 atoms): 129 to 203 s each on 16 vCPUs (AMD EPYC).", "optB88-vdW single point on a slab in our DFT code, with a search for lower electronic states, 2 runs (102 to 109 atoms): 38 to 44 s each on 16 vCPUs (AMD EPYC).", "RPBE single point on a slab in our DFT code, with a search for lower electronic states, 2 runs (102 to 109 atoms): 34 to 37 s each on 16 vCPUs (AMD EPYC).", "rev-vdW-DF2 force constants of an adsorbate by finite differences in our DFT code, 2 runs (109 atoms): 255 to 446 s each on 16 vCPUs (AMD EPYC)."]}